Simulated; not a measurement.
{"formula": "Fe3C", "space_group": "P6_322", "property": "electric field gradients and quadrupole couplings", "method": {"name": "r²SCAN", "program": "dft", "known_error": "In our tests on 74 crystals, none a known magnet or with a U, 83 quadrupole couplings lay typically 10% from the measured ones, but small ones can be far off, and in four salts with nearly degenerate d orbitals Fe's Mössbauer splittings were mostly 1.6 to 3 times too large."}, "notes": ["The gradients are for atoms at rest. Vzz is the tensor's principal value of largest size.", "The gradients are those of the magnetic state, whose order, uneven filling of the orbitals or slight distortion can give a site a gradient or an asymmetry that the structure's symmetry forbids. Where it makes a site's atoms differ, the largest is given.", "The remaining notes are on the crystal's structure and ground state.", "r²SCAN puts the magnetic metals Cr, Fe and Co too low in energy beside many of their compounds, so one that has been made can seem unstable, most of all where that element is among its competing phases.", "r²SCAN can give a metal moments that are too large, or that the real one lacks, and can choose the wrong order."], "caution": "Some of these results are doubtful; see the notes after them.", "structure": {"cell": {"a": 4.664, "c": 4.32}, "sites": [["Fe", "6g", 0.3165, 0, 0], ["C", "2c", "1/3", "2/3", 0.25]], "relaxed_in": "r²SCAN", "starting_structure": "a calculated one from the Materials Project"}, "values": {"sites": {"Fe": {"Vzz_1e21_V_per_m2": -3.53, "asymmetry": 0.95}, "C": {"Vzz_1e21_V_per_m2": 0.19, "asymmetry": 0.0, "Vzz_axis": "along c"}}}, "ground_state": {"method": "r²SCAN", "program": "dft", "energy_above_hull_meV_per_atom": 149, "magnetic_order": "ferromagnetic"}, "notes_on_the_results": {"notes": ["By Löwdin's projections, C's p orbital along the axis of Vzz holds 1.19 electrons, and the two across it 1.22 each on average. These counts move charge from anions to cations, so they compare only between sites with like neighbours, and to about 0.03 electron. In our tests an imbalance of under 0.2 electron followed the gradient poorly.", "At Fe, a coarser mesh of k-points may change the gradient by up to a quarter, or by 0.04 × 10²¹ V/m² where it is small.", "Where the asymmetry is near 1, Vzz's sign and axis say little."]}, "run_times": {"this_property": ["r²SCAN single point with electric field gradients, 2 runs (8 atoms, spin-polarised): 38 s (2,940 k-points) and 76 s (5,700 k-points) on 16 vCPUs (AMD EPYC).", "r²SCAN single point (8 atoms, 1,296 k-points, spin-polarised): 87 s on 4 vCPUs (AMD EPYC).", "Together these used 36 vCPU-minutes."]}}